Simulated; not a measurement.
{"material": "amorphous SiO₂/largely crystalline HfO₂ with an oxide layer of 50% In and 50% Na", "family": "dipole layers between amorphous silica and largely crystalline hafnia", "design": {"dopant": "Na", "codopant": "In", "share": 50}, "added_cations_1e14_per_cm2": {"In": 3.63, "Na": 3.63}, "method": "Learned potentials made this structure. NEP89 quenched the two films, and PET-MAD relaxed them, and then, with every mass set to 25 u, melted the middle of the stack at 5000 K, held it at 3200 K for 4.5 ps, cooled it to 1400 K in 9 ps and then to 100 K, and relaxed it. r²SCAN at 500 eV (PAW, Γ point, dipole correction) then relaxed it for up to 12 steps, towards 0.12 eV/Å. Atoms tagged 0 stayed where the potentials put them, and those tagged 2 moved as one body. The undoped stacks' and crystalline oxides' values were calculated beforehand in the DFT code, with the same PAW files. A threshold shift is the vacuum step of a blank, which is the same stack with a layer of HfO₂, less this stack's.", "check_against_measurements": "This method missed its check: for six elements, differences between mean shifts were 0.32 V off, where 0.25 was allowed and predicting no change gives 0.44. That supports a large change's direction, and not its size. The other quantities are unchecked. No measured shift was compared for In. No measured shift was compared for Na.", "limits": "There is no silicon channel, gate metal or fixed charge, and the layer was put at the interface by hand. The potentials have no explicit long-range electrostatics. PET-MAD's energies favour large dipoles more than r²SCAN's do, so it probably exaggerates differences between layers. The slab's free faces can set its gap. The melt's height is fixed by an assumed volume for each oxide, which the added thickness mostly repeats.", "note": "This is one small glass. Its step scatters from glass to glass by 0.6 to 1.2 V, depending on the layer, so only the mean of many is a prediction. A state's shares are as the DFT code divides it among the atoms, and another division would give other shares.", "zero_of_the_shifts": "The blank only adds HfO₂ to HfO₂, which should shift nothing, yet its vacuum step lies 0.26 ± 0.05 V from that of the stack with no layer, for an unknown cause. So the zero of these shifts is unsure by about that much, and those from the blank were mostly more negative than the measured ones.", "threshold_shift_of_all_cells_V": {"mean": -0.918, "standard_error": 0.085, "cells": 128, "mean_from_the_stack_with_no_layer": -0.653}, "r2SCAN": {"vacuum_step_hafnia_less_silica_eV": -1.241, "slab_gap_eV": 3.596, "highest_filled_state_shares": {"O": 0.95, "Si": 0.0, "Hf": 0.04, "In": 0.01, "Na": 0.0}, "lowest_empty_state_shares": {"O": 0.55, "Si": 0.04, "Hf": 0.1, "In": 0.26, "Na": 0.05}, "threshold_shift_V": -0.035, "largest_force_left_eV_per_angstrom": 0.119, "dopants": {"In": {"effective_coordination_number": 4.95, "oxygen_bond_angstrom": 2.136, "share_of_its_oxygens_on_Si": 0.35, "share_of_its_oxygens_on_Hf": 0.76}, "Na": {"effective_coordination_number": 3.64, "oxygen_bond_angstrom": 2.394, "share_of_its_oxygens_on_Si": 0.58, "share_of_its_oxygens_on_Hf": 0.42}}, "Si_O_Si_bridges": 44, "oxygens_on_one_Si": 9, "O_O_bonds": 0}, "structure_from_the_learned_potentials": {"cell_angstrom": [10.5, 10.5, 29.0], "elements": "O O O O O O Si O Si Si Si O O O O O Si Si Si O O O O O O Si Si Si O O O Si O O O O Si O O O O Si O O O O Si Si O O Si Si O O Si O O O O O Si Si Si Si O O O Si O O O Si O O Hf O O Hf Hf Hf O O O Hf O O O O Hf O O O Hf O O Hf O O O O Hf O Hf O O Hf O O O O O O Hf Hf Hf O Hf Hf O O O Hf Hf O Hf O O O Hf O Hf O O O O O O O O Hf Hf O O Hf In Na O Na Na O In Na In O O In O O O O", "tags": "0100011001001011101011011001110111101000011011110111000011000001101010102222111211211221221221212221112212222111221111111222111212112121212222111111111111111111", "positions_angstrom": [[2.609, 7.785, 8.506], [8.774, 5.681, 11.917], [5.663, 5.964, 8.722], [4.306, 8.141, 6.557], [8.296, 1.01, 6.394], [8.091, 8.312, 12.174], [8.572, 1.676, 11.753], [8.242, 5.737, 7.717], [5.286, 4.387, 8.656], [9.779, 4.406, 11.87], [10.488, 8.053, 6.671], [6.395, 3.799, 7.647], [1.481, 9.07, 14.021], [2.153, 3.563, 5.937], [5.35, 3.79, 10.149], [1.148, 9.656, 9.925], [2.031, 5.497, 11.449], [8.825, 5.439, 6.231], [1.157, 7.977, 9.561], [3.838, 4.085, 7.994], [4.903, 1.205, 10.399], [3.496, 6.644, 14.827], [0.274, 1.742, 6.227], [7.285, 2.25, 10.975], [6.115, 8.599, 15.499], [6.728, 1.001, 6.724], [0.624, 3.317, 6.472], [5.426, 9.757, 14.554], [7.721, 6.989, 9.973], [9.743, 0.859, 10.979], [6.477, 1.127, 8.352], [5.758, 0.207, 9.477], [10.227, 7.682, 10.756], [6.75, 9.9, 10.519], [5.114, 2.6, 12.557], [6.797, 8.0, 7.741], [0.923, 3.437, 9.576], [1.538, 8.068, 6.153], [9.853, 0.628, 8.422], [2.889, 5.972, 6.482], [6.051, 10.086, 6.3], [3.867, 5.242, 14.066], [1.274, 1.856, 9.76], [4.785, 4.361, 5.577], [3.852, 9.436, 14.978], [2.074, 4.372, 10.268], [2.187, 9.889, 15.186], [0.294, 0.54, 9.747], [9.567, 6.902, 5.933], [10.045, 3.855, 10.362], [7.115, 9.623, 12.067], [8.782, 7.163, 11.157], [9.976, 4.324, 5.902], [4.895, 9.647, 8.622], [7.15, 6.618, 8.535], [6.222, 2.207, 5.74], [5.481, 4.996, 14.124], [3.255, 5.491, 12.533], [7.487, 4.775, 5.468], [0.604, 3.731, 8.026], [3.409, 4.463, 6.46], [5.507, 8.925, 7.303], [6.265, 3.812, 6.026], [5.643, 2.502, 11.082], [5.739, 9.404, 12.96], [0.049, 7.833, 8.323], [9.206, 2.989, 12.595], [2.859, 7.511, 6.922], [2.01, 7.002, 10.793], [9.984, 9.557, 6.322], [7.989, 0.414, 12.694], [9.77, 0.587, 6.815], [8.892, 3.706, 21.518], [1.899, 8.957, 21.525], [7.142, 10.371, 22.003], [3.642, 1.311, 23.532], [10.122, 2.385, 19.379], [4.455, 7.551, 16.384], [2.043, 9.855, 18.756], [5.394, 2.458, 23.106], [1.84, 4.017, 17.915], [8.454, 1.059, 17.168], [3.648, 9.002, 23.483], [8.205, 7.61, 19.66], [5.694, 3.851, 18.241], [1.895, 6.235, 21.715], [7.145, 6.562, 23.527], [9.067, 5.531, 15.076], [7.144, 5.121, 22.002], [1.895, 3.707, 21.521], [8.718, 3.99, 17.419], [5.397, 3.704, 21.519], [3.644, 10.37, 22.006], [7.586, 2.339, 19.259], [8.894, 8.955, 21.521], [6.457, 2.211, 17.411], [0.146, 6.562, 23.529], [5.393, 0.984, 21.717], [7.144, 1.312, 23.528], [6.051, 0.188, 17.745], [1.466, 2.896, 19.522], [0.711, 5.059, 12.389], [8.893, 2.459, 23.103], [3.646, 3.753, 23.477], [6.99, 3.124, 15.627], [1.896, 7.706, 23.107], [1.895, 0.985, 21.717], [0.144, 1.313, 23.53], [3.646, 6.56, 23.528], [2.101, 1.458, 18.189], [0.323, 4.836, 19.824], [0.978, 6.315, 16.778], [0.144, 10.372, 22.006], [3.645, 5.121, 22.001], [8.743, 4.017, 19.357], [3.244, 3.903, 14.769], [2.465, 2.597, 16.324], [10.225, 4.77, 16.44], [8.808, 9.112, 18.369], [9.205, 6.547, 18.416], [0.588, 3.234, 15.667], [5.395, 7.707, 23.103], [1.894, 2.458, 23.105], [0.144, 9.003, 23.481], [5.335, 5.605, 18.839], [5.993, 6.294, 16.871], [4.478, 2.269, 16.507], [8.894, 0.982, 21.715], [1.944, 6.021, 18.726], [5.393, 8.956, 21.518], [5.376, 9.546, 19.236], [3.995, 8.856, 17.872], [5.395, 6.233, 21.713], [6.264, 7.681, 19.131], [7.142, 9.004, 23.478], [3.639, 10.353, 19.904], [7.144, 3.755, 23.479], [3.546, 5.266, 19.891], [0.141, 3.754, 23.476], [0.144, 5.122, 22.003], [8.895, 7.707, 23.106], [8.895, 6.234, 21.715], [0.276, 10.407, 19.755], [8.878, 0.674, 19.124], [7.094, 5.218, 15.494], [9.11, 2.106, 15.183], [2.191, 0.994, 15.166], [1.102, 6.806, 14.367], [3.081, 8.46, 12.39], [9.246, 8.834, 15.594], [5.232, 2.66, 14.55], [9.859, 9.307, 13.432], [10.34, 8.073, 17.168], [1.64, 9.446, 16.693], [6.085, 0.653, 14.912], [7.66, 9.709, 16.526], [7.277, 5.419, 19.896], [7.244, 10.172, 19.981], [3.647, 6.254, 17.691], [1.342, 7.925, 18.883]]}, "structure_after_r2SCAN": {"cell_angstrom": [10.5, 10.5, 29.0], "elements": "O O O O O O Si O Si Si Si O O O O O Si Si Si O O O O O O Si Si Si O O O Si O O O O Si O O O O Si O O O O Si Si O O Si Si O O Si O O O O O Si Si Si Si O O O Si O O O Si O O Hf O O Hf Hf Hf O O O Hf O O O O Hf O O O Hf O O Hf O O O O Hf O Hf O O Hf O O O O O O Hf Hf Hf O Hf Hf O O O Hf Hf O Hf O O O Hf O Hf O O O O O O O O Hf Hf O O Hf In Na O Na Na O In Na In O O In O O O O", "tags": "0100011001001011101011011001110111101000011011110111000011000001101010102222111211211221221221212221112212222111221111111222111212112121212222111111111111111111", "positions_angstrom": [[2.609, 7.785, 8.506], [8.835, 5.689, 11.842], [5.663, 5.964, 8.722], [4.306, 8.141, 6.557], [8.296, 1.01, 6.394], [8.107, 8.31, 12.155], [8.634, 1.723, 11.721], [8.242, 5.737, 7.717], [5.286, 4.387, 8.656], [9.861, 4.439, 11.854], [10.488, 8.053, 6.671], [6.395, 3.799, 7.647], [1.716, 9.452, 13.69], [2.153, 3.563, 5.937], [5.358, 3.751, 10.117], [1.204, 9.692, 9.912], [2.098, 5.552, 11.374], [8.825, 5.439, 6.231], [1.15, 7.992, 9.549], [3.838, 4.085, 7.994], [4.952, 1.132, 10.425], [3.792, 6.932, 14.548], [0.274, 1.742, 6.227], [7.31, 2.273, 10.986], [6.332, 8.897, 15.282], [6.728, 1.001, 6.724], [0.624, 3.317, 6.472], [5.581, 10.032, 14.361], [7.734, 6.999, 9.959], [9.828, 0.936, 10.95], [6.477, 1.127, 8.352], [5.811, 0.178, 9.461], [10.227, 7.772, 10.742], [6.897, 9.899, 10.404], [5.034, 2.613, 12.483], [6.797, 8.0, 7.741], [0.984, 3.453, 9.558], [1.538, 8.068, 6.153], [9.853, 0.628, 8.422], [2.889, 5.972, 6.482], [6.051, 10.086, 6.3], [4.102, 5.496, 13.845], [1.358, 1.867, 9.701], [4.785, 4.361, 5.577], [4.036, 9.712, 14.836], [2.131, 4.42, 10.197], [2.396, 10.224, 14.908], [0.341, 0.582, 9.712], [9.567, 6.902, 5.933], [10.118, 3.839, 10.363], [7.215, 9.66, 11.972], [8.804, 7.183, 11.133], [9.976, 4.324, 5.902], [4.895, 9.647, 8.622], [7.15, 6.618, 8.535], [6.222, 2.207, 5.74], [5.708, 5.209, 13.793], [3.373, 5.578, 12.365], [7.487, 4.775, 5.468], [0.604, 3.731, 8.026], [3.409, 4.463, 6.46], [5.507, 8.925, 7.303], [6.265, 3.812, 6.026], [5.66, 2.482, 11.055], [5.798, 9.594, 12.784], [0.049, 7.833, 8.323], [9.26, 3.029, 12.578], [2.859, 7.511, 6.922], [1.994, 7.06, 10.753], [9.984, 9.557, 6.322], [8.108, 0.416, 12.611], [9.77, 0.587, 6.815], [9.109, 4.088, 21.198], [2.116, 9.339, 21.205], [7.359, 10.753, 21.683], [3.859, 1.693, 23.212], [10.352, 2.75, 19.108], [4.677, 7.847, 16.121], [2.265, 10.172, 18.471], [5.611, 2.84, 22.786], [1.993, 4.348, 17.585], [8.672, 1.396, 16.875], [3.864, 9.384, 23.163], [8.409, 8.022, 19.371], [5.876, 4.167, 17.98], [2.112, 6.618, 21.395], [7.362, 6.944, 23.207], [9.275, 5.733, 14.679], [7.361, 5.503, 21.682], [2.112, 4.09, 21.2], [9.062, 4.354, 17.1], [5.614, 4.086, 21.199], [3.86, 10.752, 21.686], [7.843, 2.721, 18.941], [9.111, 9.337, 21.201], [6.657, 2.527, 17.176], [0.362, 6.944, 23.209], [5.61, 1.366, 21.397], [7.361, 1.694, 23.208], [6.269, 0.499, 17.461], [1.687, 3.242, 19.229], [0.801, 5.094, 12.329], [9.11, 2.841, 22.783], [3.862, 4.135, 23.157], [7.191, 3.434, 15.415], [2.113, 8.088, 22.787], [2.111, 1.367, 21.397], [0.36, 1.695, 23.21], [3.863, 6.942, 23.208], [2.297, 1.789, 17.918], [0.555, 5.21, 19.52], [1.19, 6.648, 16.421], [0.361, 10.754, 21.686], [3.861, 5.503, 21.681], [9.013, 4.437, 19.033], [3.487, 4.232, 14.664], [2.67, 2.876, 16.077], [10.516, 5.052, 16.017], [9.047, 9.473, 18.064], [9.42, 6.913, 18.196], [0.827, 3.469, 15.31], [5.612, 8.089, 22.783], [2.111, 2.84, 22.785], [0.36, 9.385, 23.161], [5.562, 5.922, 18.554], [6.22, 6.564, 16.576], [4.676, 2.528, 16.336], [9.111, 1.364, 21.395], [2.154, 6.341, 18.398], [5.609, 9.338, 21.198], [5.578, 9.875, 18.939], [4.171, 9.162, 17.624], [5.612, 6.615, 21.393], [6.476, 8.028, 18.807], [7.359, 9.386, 23.158], [3.855, 10.726, 19.597], [7.361, 4.137, 23.159], [3.744, 5.61, 19.581], [0.358, 4.136, 23.156], [0.361, 5.504, 21.682], [9.112, 8.089, 22.786], [9.112, 6.616, 21.395], [0.493, 10.759, 19.458], [9.107, 1.046, 18.825], [7.313, 5.518, 15.167], [9.309, 2.43, 14.964], [2.488, 1.319, 14.85], [1.536, 7.224, 14.078], [2.986, 9.318, 11.7], [9.43, 9.086, 15.3], [5.414, 2.926, 14.396], [10.037, 9.457, 13.148], [10.543, 8.386, 16.88], [1.798, 9.807, 16.398], [6.273, 0.921, 14.676], [7.887, 10.052, 16.218], [7.482, 5.757, 19.583], [7.47, 10.517, 19.666], [3.862, 6.557, 17.385], [1.554, 8.243, 18.554]]}, "run_times": ["melt and quench of 2 cells with the learned potential PET-MAD, 64 runs (160 atoms): 1,886 to 6,805 s each on 4 vCPUs (AMD EPYC, Intel Xeon).", "r²SCAN relaxation, 128 runs (160 atoms): 115 to 591 s each on 16 vCPUs (AMD EPYC, Intel Xeon).", "HSE06 single point, 4 runs (160 atoms): 429 to 851 s each on 16 vCPUs (AMD EPYC, Intel Xeon)."]}